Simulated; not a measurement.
{"material": "amorphous Zn₈₀Hf₂₀ oxide", "family": "amorphous oxide semiconductors", "design": {"base": "Zn", "second": "Hf", "second_percent": 20, "third": null, "third_percent": 0, "fourth": null, "fourth_percent": 0}, "nominal_atomic_percent": {"Hf": 9.09, "O": 54.55, "Zn": 36.36}, "method": "One cell of this glass, which learned potentials quenched from the melt and DFT then relaxed. One cell's values scatter about the glass's. Springs kept the hot anions from pairing. So fast a quench leaves more disorder than a real glass has, and the composition may really crystallise or unmix. VASP then calculated the cells in r²SCAN+rVV10 at one k-point, without spin. A cell counts as relaxed if no force is over 0.15 eV/Å. A learned potential proposes how the ions follow a strain or a field, and directions in which it slides are pinned. That can leave one cell's modulus a fifth too high. The moduli are Voigt's averages, an upper bound. Neighbours are counted within 1.32 times the cation's usual distance to its three nearest anions, and their means are over the cations. The mean bond length averages each kind of bond's median. The formation energy is from the elements' crystals and molecules, whose runs had their own cutoff and k-meshes, with no correction. The electrons' responses are plain r²SCAN's. The spectrum is of independent electrons on a finer mesh, with the empty bands raised by HSE06's shift. Tauc's line is fitted where α is 30,000 to 200,000 per cm, and no gap is given where it ends well below the cells' lowest transitions. The index is at 633 nm, from ε∞ in a finite field, with that spectrum's dispersion.", "check_against_measurements": {"summary": "Against measurements on dense films and bulk glasses of oxides and oxynitrides, this method's mean error, and its root-mean-square error in a change, were: density 1% low and 5% (45 cases); Young's modulus 18% low and 21% (29 cases); index 1% high and 3% (34 cases); dielectric constant κ 3% low and 37% (76 cases); Tauc gap 13% low and 23% (31 cases, and 1 with no value). Over amorphous materials of all sorts, they were 1% high and 2% for 50 bond lengths, and 1% high and 13% for 53 coordination numbers. No formation energy or thermal conductivity was compared.", "properties": {"density": {"bar": "met", "least_change_taken_as_resolved": "12%"}, "Young's modulus": {"bar": "missed, with an error in a change of 21% (23% among films), against a bar of 11% and 64% for predicting no change", "least_change_taken_as_resolved": "26%"}, "refractive index": {"bar": "missed, with an error in a change of 4.1% among films, against a bar of 3.5% and 19% for predicting no change", "least_change_taken_as_resolved": "7%"}, "dielectric constant κ": {"bar": "missed, with an error in a change of 37% (45% among films), against a bar of 15% and 90% for predicting no change", "least_change_taken_as_resolved": "57%"}, "mean bond length": {"bar": "missed, with an error in a change of 2.7% among films, against a bar of 2% and 22% for predicting no change", "least_change_taken_as_resolved": "4%"}, "mean coordination number": {"bar": "missed, with an error in a change of 13% (15% among films), against a bar of 10% and 69% for predicting no change", "least_change_taken_as_resolved": "17%"}}}, "atoms_in_the_cell": {"Hf": 9, "O": 54, "Zn": 36}, "density_g_per_cm3": 6.434, "youngs_modulus_gpa": 98.846, "mean_coordination": 4.489, "mean_bond_length_angstrom": 2.011, "formation_energy_ev_per_atom": -2.091, "bulk_modulus_gpa": 104.58, "shear_modulus_gpa": 36.815, "failures": [], "structure_from_the_learned_potential": {"cubic_cell_side_angstrom": 10.836, "positions_angstrom": {"Hf": [[0.523, 5.825, 4.549], [1.981, 4.799, 9.79], [2.939, 6.577, 2.35], [10.739, 3.8, 7.241], [8.884, 4.641, 10.017], [8.469, 1.705, 5.349], [7.124, 1.249, 8.483], [3.243, 7.636, 8.557], [1.603, 0.331, 8.235]], "O": [[10.042, 1.092, 4.19], [7.269, 0.092, 4.644], [3.507, 0.897, 0.571], [3.022, 9.632, 8.485], [3.216, 8.159, 0.988], [9.524, 6.277, 0.275], [8.389, 2.945, 8.864], [7.554, 2.853, 3.852], [4.298, 9.977, 5.348], [9.243, 6.107, 5.106], [3.725, 5.722, 9.339], [9.016, 3.525, 6.133], [4.208, 7.586, 3.649], [8.426, 3.681, 0.945], [7.702, 6.673, 2.541], [5.076, 7.871, 9.421], [6.162, 10.326, 7.714], [6.125, 5.081, 4.655], [0.453, 9.998, 7.187], [5.62, 2.614, 8.862], [0.892, 4.038, 5.505], [6.673, 2.248, 6.483], [1.654, 2.356, 2.093], [1.339, 7.201, 9.367], [2.883, 3.06, 9.821], [0.717, 7.164, 6.069], [10.396, 4.837, 3.054], [5.626, 2.689, 1.352], [8.937, 8.501, 7.168], [10.165, 8.801, 1.027], [1.22, 7.276, 3.186], [3.127, 1.272, 7.387], [4.879, 10.559, 2.541], [6.655, 5.632, 7.41], [9.716, 8.978, 4.077], [3.984, 7.188, 6.794], [4.11, 3.941, 6.328], [8.191, 0.399, 1.727], [4.84, 5.879, 1.569], [1.809, 10.231, 2.84], [1.705, 5.608, 0.874], [6.951, 5.375, 10.295], [6.261, 0.391, 10.251], [10.831, 3.792, 9.992], [0.787, 0.583, 10.1], [0.337, 1.967, 7.755], [8.899, 0.323, 9.554], [6.888, 7.951, 5.41], [4.179, 2.134, 4.156], [8.531, 0.555, 7.009], [6.752, 8.688, 0.523], [9.518, 5.465, 8.119], [1.405, 4.954, 7.908], [2.411, 5.011, 3.602]], "Zn": [[5.615, 3.166, 5.006], [8.325, 7.593, 4.147], [4.297, 10.599, 7.179], [5.123, 7.578, 0.573], [4.985, 8.148, 5.434], [3.929, 2.934, 7.949], [8.123, 4.612, 4.588], [2.812, 3.594, 4.954], [3.152, 10.014, 1.145], [6.378, 10.496, 1.303], [7.402, 9.647, 6.271], [0.82, 1.08, 3.233], [10.177, 1.916, 9.524], [1.087, 4.149, 2.145], [5.855, 6.334, 3.236], [6.119, 9.447, 9.496], [5.654, 5.941, 9.045], [7.34, 3.866, 7.388], [8.916, 5.217, 2.001], [10.528, 8.787, 5.873], [4.05, 1.774, 2.284], [3.431, 9.49, 3.673], [9.572, 10.104, 8.08], [5.945, 4.446, 0.768], [1.865, 1.863, 0.212], [0.345, 8.924, 2.738], [8.333, 7.71, 0.922], [5.389, 0.446, 4.348], [7.546, 2.305, 1.975], [0.391, 7.246, 0.227], [8.21, 6.719, 6.844], [8.791, 10.533, 3.408], [4.906, 1.874, 10.478], [9.417, 10.437, 0.376], [5.023, 5.622, 6.248], [0.23, 6.684, 7.85]]}}, "structure_relaxed_by_dft": {"cubic_cell_side_angstrom": 10.758, "positions_angstrom": {"Hf": [[0.602, 5.808, 4.535], [1.909, 4.776, 9.726], [2.994, 6.494, 2.337], [10.637, 3.779, 7.12], [8.821, 4.623, 9.974], [8.394, 1.675, 5.284], [7.029, 1.184, 8.427], [3.158, 7.547, 8.435], [1.548, 0.352, 8.262]], "O": [[9.987, 1.119, 4.152], [7.196, 0.118, 4.452], [3.361, 0.878, 0.444], [2.929, 9.55, 8.453], [3.192, 8.083, 0.993], [9.482, 6.255, 0.289], [8.275, 2.876, 8.876], [7.448, 2.831, 3.835], [4.34, 9.905, 5.283], [9.268, 6.046, 5.137], [3.662, 5.648, 9.225], [8.878, 3.465, 6.11], [4.281, 7.529, 3.623], [8.197, 3.744, 1.018], [7.708, 6.768, 2.555], [4.972, 7.805, 9.326], [6.037, 10.224, 7.646], [6.123, 5.088, 4.589], [0.449, 10.021, 7.121], [5.599, 2.682, 8.765], [0.896, 3.946, 5.412], [6.595, 2.134, 6.43], [1.729, 2.363, 2.125], [1.318, 7.105, 9.325], [2.835, 3.027, 9.723], [0.883, 7.096, 6.061], [10.336, 4.833, 3.049], [5.531, 2.633, 1.327], [9.292, 8.085, 7.427], [10.145, 8.767, 1.047], [1.283, 7.243, 3.18], [3.033, 1.272, 7.329], [4.827, 10.484, 2.429], [6.565, 5.569, 7.323], [9.713, 8.959, 4.118], [3.966, 7.149, 6.683], [4.1, 3.885, 6.237], [8.22, 0.407, 1.638], [4.856, 5.803, 1.525], [1.842, 10.186, 2.857], [1.727, 5.584, 0.89], [6.923, 5.396, 10.166], [6.115, 0.414, 10.142], [10.753, 3.709, 10.161], [0.588, 0.547, 10.15], [0.309, 1.99, 7.773], [8.725, 0.221, 9.435], [6.993, 7.946, 5.542], [4.114, 2.118, 4.086], [8.434, 0.396, 6.883], [6.711, 8.634, 0.47], [9.426, 5.298, 8.105], [1.319, 4.923, 7.866], [2.447, 4.975, 3.595]], "Zn": [[5.592, 3.156, 4.906], [8.368, 7.551, 4.197], [4.172, 10.501, 7.109], [5.098, 7.501, 0.528], [5.059, 8.09, 5.398], [3.86, 2.942, 7.879], [8.09, 4.59, 4.594], [2.782, 3.474, 4.889], [3.161, 9.935, 1.094], [6.374, 10.453, 1.243], [7.203, 9.752, 6.116], [0.878, 1.091, 3.27], [9.973, 1.917, 9.439], [1.059, 4.127, 2.113], [5.89, 6.321, 3.148], [6.054, 9.354, 9.416], [5.569, 5.882, 8.952], [7.101, 3.764, 7.441], [8.855, 5.259, 2.021], [10.616, 8.717, 5.847], [3.902, 1.8, 2.19], [3.451, 9.389, 3.622], [9.444, 9.889, 8.026], [6.021, 4.372, 0.753], [1.724, 1.907, 0.211], [0.396, 8.882, 2.746], [8.334, 7.75, 0.889], [5.31, 0.503, 4.22], [7.459, 2.241, 1.97], [0.448, 7.214, 0.295], [8.119, 6.648, 6.863], [8.787, 10.453, 3.317], [4.772, 1.914, 10.351], [9.599, 10.475, 0.316], [4.949, 5.581, 6.137], [0.048, 6.774, 7.848]]}}, "run_times": ["melt and quench on the learned potential PET-MAD-S 1.6 (with VASP's single points, to correct its pressure), 6 runs (99 atoms): 1,905 to 3,090 s each on 16 vCPUs (AMD EPYC, Intel Xeon).", "r²SCAN+rVV10 relaxation in VASP, 6 runs (99 atoms): 951 to 3,708 s each on 16 vCPUs (AMD EPYC, Intel Xeon).", "r²SCAN response to a field in VASP, 4 runs (99 atoms): 1,311 to 3,300 s each on 16 vCPUs (AMD EPYC, Intel Xeon).", "r²SCAN+rVV10 force constants in VASP, 4 runs (99 atoms): 1,350 to 4,097 s each on 16 vCPUs (AMD EPYC, Intel Xeon).", "r²SCAN+rVV10 elastic constants in VASP, 6 runs (99 atoms): 2,186 to 3,092 s each on 16 vCPUs (AMD EPYC).", "HSE06 levels in VASP, 4 runs (99 atoms): 370 to 729 s each on 16 vCPUs (AMD EPYC).", "r²SCAN optical spectrum in VASP, 4 runs (99 atoms): 1,555 to 4,086 s each on 16 vCPUs (AMD EPYC, Intel Xeon)."]}